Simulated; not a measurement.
{"material": "amorphous SiO₂/largely crystalline HfO₂ with an oxide layer of 50% Po and 50% Ta", "family": "dipole layers between amorphous silica and largely crystalline hafnia", "design": {"dopant": "Po", "codopant": "Ta", "share": 50}, "added_cations_1e14_per_cm2": {"Po": 3.63, "Ta": 3.63}, "method": "Learned potentials made this structure. NEP89 quenched the two films, and PET-MAD relaxed them, and then, with every mass set to 25 u, melted the middle of the stack at 5000 K, held it at 3200 K for 4.5 ps, cooled it to 1400 K in 9 ps and then to 100 K, and relaxed it. r²SCAN at 500 eV (PAW, Γ point, dipole correction) then relaxed it for up to 12 steps, towards 0.12 eV/Å. Atoms tagged 0 stayed where the potentials put them, and those tagged 2 moved as one body. The undoped stacks' and crystalline oxides' values were calculated beforehand in the DFT code, with the same PAW files. A threshold shift is the vacuum step of a blank, which is the same stack with a layer of HfO₂, less this stack's.", "check_against_measurements": "This method missed its check: for six elements, differences between mean shifts were 0.32 V off, where 0.25 was allowed and predicting no change gives 0.44. That supports a large change's direction, and not its size. The other quantities are unchecked. No measured shift was compared for Po.", "limits": "There is no silicon channel, gate metal or fixed charge, and the layer was put at the interface by hand. The potentials have no explicit long-range electrostatics. PET-MAD's energies favour large dipoles more than r²SCAN's do, so it probably exaggerates differences between layers. The slab's free faces can set its gap. The melt's height is fixed by an assumed volume for each oxide, which the added thickness mostly repeats.", "note": "This is one small glass. Its step scatters from glass to glass by 0.6 to 1.2 V, depending on the layer, so only the mean of many is a prediction. A state's shares are as the DFT code divides it among the atoms, and another division would give other shares.", "zero_of_the_shifts": "The blank only adds HfO₂ to HfO₂, which should shift nothing, yet its vacuum step lies 0.26 ± 0.05 V from that of the stack with no layer, for an unknown cause. So the zero of these shifts is unsure by about that much, and those from the blank were mostly more negative than the measured ones.", "threshold_shift_of_all_cells_V": {"mean": -0.796, "standard_error": 0.076, "cells": 125, "mean_from_the_stack_with_no_layer": -0.512}, "r2SCAN": {"vacuum_step_hafnia_less_silica_eV": 0.635, "slab_gap_eV": 2.46, "highest_filled_state_shares": {"Si": 0.0, "O": 0.96, "Hf": 0.04, "Po": 0.0, "Ta": 0.0}, "lowest_empty_state_shares": {"Si": 0.03, "O": 0.48, "Hf": 0.0, "Po": 0.41, "Ta": 0.08}, "threshold_shift_V": -2.161, "largest_force_left_eV_per_angstrom": 0.297, "dopants": {"Po": {"effective_coordination_number": 3.76, "oxygen_bond_angstrom": 2.066, "share_of_its_oxygens_on_Si": 0.33, "share_of_its_oxygens_on_Hf": 0.27}, "Ta": {"effective_coordination_number": 5.25, "oxygen_bond_angstrom": 1.948, "share_of_its_oxygens_on_Si": 0.17, "share_of_its_oxygens_on_Hf": 0.39}}, "Si_O_Si_bridges": 44, "oxygens_on_one_Si": 8, "O_O_bonds": 0}, "structure_from_the_learned_potentials": {"cell_angstrom": [10.5, 10.5, 30.0], "elements": "Si Si O O Si O Si O Si Si O O O O O O Si O O Si O O Si O O O O O Si O O O O Si O O Si Si O O Si O Si Si O O Si Si O O O O O O Si O O O O O O O Si O O Si O Si Si O O Si O O O Hf Hf O Hf Hf O Hf Hf O O O O O O Hf O O O O O O O O O Hf Hf O O O Hf Hf O O O Hf O O O O Hf O Hf O O Hf Hf O Hf Hf Hf Hf O O O O O Hf O Hf O O O O O Hf O O O Hf O Po O Ta Po O O Po Ta O O O O O O Ta Ta O O O O O O Po O O", "tags": "10101111000111100010000110110000000110011110001110101001110001100001000111221222111212212211122122212112111212222121112212112121112222112121112211111111111111111111111111", "positions_angstrom": [[7.842, 4.404, 13.051], [3.743, 7.962, 6.288], [1.152, 8.094, 12.825], [6.683, 7.696, 8.183], [10.395, 4.963, 11.209], [1.357, 7.977, 9.542], [5.43, 9.765, 12.279], [2.699, 5.621, 9.375], [7.82, 4.75, 7.341], [2.595, 2.684, 7.617], [5.491, 1.182, 6.454], [2.28, 0.56, 12.253], [1.795, 4.076, 14.754], [6.726, 9.374, 13.04], [5.722, 10.019, 10.689], [7.615, 5.301, 8.859], [2.109, 6.927, 8.597], [10.08, 1.79, 8.454], [6.151, 6.436, 10.662], [6.416, 6.373, 9.067], [4.412, 10.348, 8.416], [3.906, 3.559, 7.936], [4.159, 0.345, 6.88], [9.024, 8.006, 13.264], [5.082, 4.104, 15.248], [9.396, 4.462, 7.177], [3.138, 2.948, 12.676], [4.129, 1.541, 10.529], [6.806, 7.455, 6.571], [1.114, 6.364, 7.465], [6.284, 1.548, 8.951], [2.072, 2.208, 9.053], [2.573, 7.153, 5.436], [4.028, 4.717, 9.057], [5.128, 5.672, 8.404], [0.095, 3.746, 10.159], [10.228, 7.831, 9.672], [6.64, 1.864, 7.385], [7.368, 5.939, 6.315], [3.366, 7.702, 17.337], [0.722, 0.999, 12.285], [9.197, 4.832, 12.277], [10.204, 8.76, 12.492], [9.496, 8.738, 6.643], [3.752, 9.564, 5.988], [1.523, 3.654, 6.944], [3.588, 1.506, 12.048], [0.535, 2.287, 9.616], [4.594, 4.247, 10.484], [0.493, 5.216, 5.248], [3.522, 6.745, 14.435], [6.892, 3.44, 7.108], [1.263, 4.854, 12.196], [9.544, 8.254, 8.204], [1.056, 6.641, 5.873], [10.135, 6.29, 10.286], [9.823, 8.802, 10.89], [0.266, 1.218, 10.776], [3.296, 7.754, 7.852], [2.926, 1.389, 6.727], [8.011, 1.134, 6.988], [10.326, 10.346, 12.962], [1.715, 3.613, 13.241], [10.473, 7.84, 5.691], [5.292, 7.533, 5.955], [9.605, 1.288, 6.96], [10.063, 10.273, 6.578], [5.151, 0.613, 9.653], [0.107, 3.94, 6.24], [7.954, 8.522, 6.101], [10.096, 2.412, 5.851], [5.624, 5.068, 11.421], [7.434, 3.02, 17.351], [0.092, 0.621, 19.176], [1.919, 4.094, 22.935], [8.639, 0.593, 24.317], [7.01, 2.51, 19.328], [4.637, 7.599, 22.742], [3.392, 0.595, 24.327], [6.053, 2.345, 23.216], [4.149, 8.746, 12.4], [1.63, 9.582, 19.435], [0.941, 4.14, 16.643], [9.89, 4.097, 22.731], [8.736, 8.018, 18.662], [9.888, 0.596, 22.735], [4.688, 2.349, 24.693], [2.787, 0.593, 19.266], [4.638, 0.599, 22.739], [0.806, 5.845, 23.217], [10.125, 9.091, 15.532], [1.028, 9.442, 17.428], [5.928, 9.083, 20.979], [9.887, 7.596, 22.732], [1.918, 7.597, 22.937], [4.302, 9.87, 16.211], [9.936, 2.348, 24.691], [7.496, 9.346, 24.741], [7.496, 5.841, 24.746], [7.156, 9.133, 19.308], [6.053, 9.345, 23.219], [4.788, 0.728, 12.864], [5.924, 7.788, 15.095], [2.245, 2.346, 24.752], [9.738, 7.497, 20.57], [9.393, 0.669, 20.691], [0.643, 7.595, 19.048], [2.246, 9.346, 24.751], [0.535, 2.332, 21.073], [3.39, 7.596, 24.328], [7.168, 0.595, 22.925], [4.638, 4.103, 22.741], [1.918, 0.596, 22.938], [0.498, 3.989, 18.769], [0.805, 2.345, 23.22], [5.874, 2.573, 20.966], [10.048, 7.752, 17.133], [5.769, 5.844, 21.18], [9.937, 9.342, 24.691], [8.642, 7.592, 24.318], [10.021, 4.314, 20.566], [7.495, 2.343, 24.74], [1.599, 2.176, 19.275], [4.712, 7.489, 20.63], [0.804, 9.345, 23.22], [2.341, 6.564, 18.532], [7.168, 4.095, 22.926], [3.644, 5.797, 19.805], [8.63, 2.719, 20.372], [2.962, 4.692, 17.409], [7.165, 7.593, 22.933], [3.39, 4.095, 24.328], [9.937, 5.843, 24.688], [8.641, 4.093, 24.316], [0.674, 5.902, 21.126], [7.114, 5.578, 13.934], [4.688, 5.846, 24.703], [8.597, 9.267, 20.818], [2.245, 5.846, 24.748], [4.574, 4.164, 20.677], [0.583, 9.39, 21.12], [8.748, 5.783, 20.298], [4.69, 9.348, 24.697], [6.051, 5.843, 23.224], [0.796, 6.154, 16.972], [2.961, 7.117, 12.527], [2.979, 8.191, 19.911], [5.37, 5.947, 14.648], [7.975, 8.856, 14.843], [5.649, 4.135, 18.857], [9.425, 1.037, 16.055], [0.83, 0.294, 15.935], [4.74, 4.223, 17.196], [4.671, 2.293, 17.211], [1.39, 2.102, 17.094], [8.499, 7.23, 15.979], [5.344, 6.064, 16.672], [3.009, 3.209, 20.115], [7.573, 0.617, 19.349], [5.185, 8.197, 16.927], [8.286, 2.503, 15.791], [6.78, 4.057, 11.858], [4.808, 5.623, 12.698], [8.012, 3.112, 13.978], [6.762, 1.17, 15.418], [0.609, 2.393, 13.116], [5.629, 7.744, 18.797], [4.784, 1.189, 15.472], [9.642, 3.798, 15.97], [6.662, 9.346, 17.262]]}, "structure_after_r2SCAN": {"cell_angstrom": [10.5, 10.5, 30.0], "elements": "Si Si O O Si O Si O Si Si O O O O O O Si O O Si O O Si O O O O O Si O O O O Si O O Si Si O O Si O Si Si O O Si Si O O O O O O Si O O O O O O O Si O O Si O Si Si O O Si O O O Hf Hf O Hf Hf O Hf Hf O O O O O O Hf O O O O O O O O O Hf Hf O O O Hf Hf O O O Hf O O O O Hf O Hf O O Hf Hf O Hf Hf Hf Hf O O O O O Hf O Hf O O O O O Hf O O O Hf O Po O Ta Po O O Po Ta O O O O O O Ta Ta O O O O O O Po O O", "tags": "10101111000111100010000110110000000110011110001110101001110001100001000111221222111212212211122122212112111212222121112212112121112222112121112211111111111111111111111111", "positions_angstrom": [[7.884, 4.508, 13.04], [3.743, 7.962, 6.288], [1.197, 8.144, 12.8], [6.683, 7.696, 8.183], [10.432, 4.968, 11.176], [1.37, 8.001, 9.524], [5.508, 9.81, 12.287], [2.701, 5.624, 9.372], [7.82, 4.75, 7.341], [2.595, 2.684, 7.617], [5.491, 1.182, 6.454], [2.298, 0.543, 12.287], [1.867, 4.174, 14.71], [6.806, 9.495, 13.074], [5.791, 10.052, 10.686], [7.615, 5.301, 8.859], [2.109, 6.927, 8.597], [10.08, 1.79, 8.454], [6.144, 6.442, 10.658], [6.416, 6.373, 9.067], [4.412, 10.348, 8.416], [3.906, 3.559, 7.936], [4.159, 0.345, 6.88], [9.086, 8.028, 13.331], [5.213, 4.26, 15.271], [9.396, 4.462, 7.177], [3.162, 2.942, 12.66], [4.116, 1.511, 10.526], [6.806, 7.455, 6.571], [1.114, 6.364, 7.465], [6.284, 1.548, 8.951], [2.072, 2.208, 9.053], [2.573, 7.153, 5.436], [4.028, 4.717, 9.057], [5.128, 5.672, 8.404], [0.082, 3.744, 10.127], [10.243, 7.838, 9.672], [6.64, 1.864, 7.385], [7.368, 5.939, 6.315], [3.49, 7.839, 17.361], [0.746, 1.01, 12.306], [9.226, 4.897, 12.232], [10.224, 8.777, 12.51], [9.496, 8.738, 6.643], [3.752, 9.564, 5.988], [1.523, 3.654, 6.944], [3.604, 1.488, 12.058], [0.538, 2.285, 9.616], [4.605, 4.257, 10.485], [0.493, 5.216, 5.248], [3.589, 6.883, 14.465], [6.892, 3.44, 7.108], [1.3, 4.838, 12.14], [9.544, 8.254, 8.204], [1.056, 6.641, 5.873], [10.192, 6.284, 10.236], [9.827, 8.78, 10.903], [0.31, 1.23, 10.788], [3.296, 7.754, 7.852], [2.926, 1.389, 6.727], [8.011, 1.134, 6.988], [10.32, 10.371, 12.951], [1.754, 3.637, 13.226], [10.473, 7.84, 5.691], [5.292, 7.533, 5.955], [9.605, 1.288, 6.96], [10.063, 10.273, 6.578], [5.16, 0.607, 9.657], [0.107, 3.94, 6.24], [7.954, 8.522, 6.101], [10.096, 2.412, 5.851], [5.62, 5.084, 11.444], [7.421, 3.287, 17.313], [0.267, 0.89, 19.178], [2.118, 4.406, 22.954], [8.838, 0.904, 24.336], [7.196, 2.782, 19.378], [4.836, 7.91, 22.76], [3.591, 0.907, 24.345], [6.252, 2.656, 23.235], [4.251, 8.747, 12.336], [1.791, 9.824, 19.427], [1.096, 4.369, 16.658], [10.089, 4.409, 22.75], [8.884, 8.275, 18.674], [10.088, 0.908, 22.753], [4.887, 2.66, 24.712], [2.96, 0.821, 19.244], [4.837, 0.91, 22.758], [1.005, 6.157, 23.235], [10.142, 9.34, 15.581], [1.173, 9.677, 17.419], [6.091, 9.36, 20.948], [10.086, 7.908, 22.75], [2.117, 7.909, 22.955], [4.428, 10.045, 16.225], [10.135, 2.659, 24.71], [7.695, 9.658, 24.759], [7.695, 6.152, 24.764], [7.304, 9.407, 19.288], [6.252, 9.657, 23.237], [4.815, 0.748, 12.869], [6.015, 7.904, 15.095], [2.445, 2.657, 24.771], [9.895, 7.771, 20.602], [9.587, 0.917, 20.71], [0.779, 7.844, 19.043], [2.446, 9.657, 24.77], [0.758, 2.634, 21.076], [3.59, 7.907, 24.347], [7.367, 0.906, 22.944], [4.837, 4.414, 22.76], [2.117, 0.907, 22.957], [0.756, 4.292, 18.783], [1.004, 2.656, 23.239], [6.101, 2.871, 21.006], [10.177, 7.96, 17.156], [5.954, 6.148, 21.183], [10.136, 9.653, 24.71], [8.841, 7.903, 24.336], [10.244, 4.593, 20.606], [7.694, 2.654, 24.758], [1.807, 2.429, 19.296], [4.865, 7.771, 20.669], [1.004, 9.656, 23.238], [2.457, 6.743, 18.623], [7.367, 4.407, 22.945], [3.79, 6.042, 19.877], [8.858, 2.993, 20.328], [3.127, 4.885, 17.415], [7.364, 7.905, 22.952], [3.59, 4.406, 24.346], [10.136, 6.154, 24.707], [8.84, 4.404, 24.334], [0.887, 6.202, 21.117], [7.174, 5.73, 13.862], [4.887, 6.158, 24.722], [8.75, 9.547, 20.803], [2.444, 6.157, 24.766], [4.765, 4.447, 20.724], [0.748, 9.698, 21.122], [8.95, 6.046, 20.332], [4.889, 9.659, 24.716], [6.25, 6.154, 23.243], [0.932, 6.373, 16.954], [3.004, 7.194, 12.576], [3.114, 8.414, 19.909], [5.45, 6.073, 14.65], [8.055, 8.941, 14.898], [5.811, 4.384, 18.895], [9.484, 1.245, 16.287], [0.858, 0.56, 16.015], [4.901, 4.382, 17.249], [4.76, 2.45, 17.209], [1.539, 2.314, 17.085], [8.615, 7.345, 16.043], [5.483, 6.216, 16.668], [3.271, 3.432, 20.062], [7.715, 0.89, 19.323], [5.294, 8.351, 16.954], [8.379, 2.709, 15.853], [6.799, 4.096, 11.885], [4.804, 5.644, 12.715], [8.116, 3.274, 14.024], [6.892, 1.312, 15.423], [0.653, 2.403, 13.144], [5.764, 7.978, 18.805], [4.929, 1.341, 15.519], [9.776, 3.95, 16.046], [6.815, 9.506, 17.2]]}, "run_times": ["melt and quench of 2 cells with the learned potential PET-MAD, 64 runs (170 atoms): 2,126 to 9,686 s each on 4 vCPUs (AMD EPYC, Intel Xeon).", "r²SCAN relaxation, 126 runs (170 atoms): 477 to 2,727 s each on 16 vCPUs (AMD EPYC, Intel Xeon).", "HSE06 single point, 4 runs (170 atoms): 732 to 1,342 s each on 16 vCPUs (AMD EPYC, Intel Xeon)."]}